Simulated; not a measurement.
{"formula": "CsMnHP3O10", "space_group": "C2", "property": "surface energy and band edges", "of": {"face": "(1 0 0)", "termination": "half a plane of O, with P at 1.43 Å, O at 1.55 Å, half a plane of O at 1.73 Å and O at 2.36 Å beneath it as cut"}, "method": {"name": "r²SCAN+U (U = 1.7 eV on Mn) on a slab, with HSE06 for the band edges that are marked so", "program": "dft", "known_error": "Magnets with a gap are untested, and on ten faces of other crystals ionisation energies were on average 0.8 eV too low in r²SCAN and 0.4 eV off in HSE06, and up to 1.7 and 1.1 too low. No slab in those tests had a U."}, "notes": ["The slab was started in the crystal's magnetic order, and no other was tried at the face.", "The moments are sizes, for each element's outermost atoms, however deep those lie. Each is within a sphere whose radius is about 0.4 of its atom's shortest bond, so a change in that bond at the face changes the value by that alone.", "The cut isn't flat, but goes round some atoms.", "The cut breaks 14.1 Cs–O (3.32 to 3.88 Å) and 3.5 Mn–O (1.93 Å) bonds per nm², for the two new faces together.", "The slab is bare and stoichiometric. A learned potential (PET-OMat) chose its cut and starting positions, from which r²SCAN+U relaxed it, with its middle held. A reconstruction may have been missed.", "The remaining notes are on the crystal's structure and ground state.", "In our tests on oxides, the gap in r²SCAN with a U missed measured ones by 0.5 eV on average, and was about as often too wide as too narrow.", "r²SCAN+U can choose the wrong magnetic order, or give one to a crystal that really has none."], "caution": "Some of these results are doubtful; see the notes after them.", "values": {"surface_energy_J_per_m2": 0.43, "ionisation_energy_eV": 8.37, "electron_affinity_eV": 7.17, "ionisation_energy_hse06_eV": 9.49, "electron_affinity_hse06_eV": 6.64, "gap_at_face_eV": 1.21, "tensile_surface_stress_averaged_over_directions_N_per_m": 0.7, "outer_atoms_move_out_from_slab_middle_A": {"O": 0.02}, "moment_within_spheres_of_topmost_atoms_μB": {"Mn": 3.32}, "their_moment_within_spheres_in_the_crystal_μB": {"Mn": 3.36}}, "structure": {"cell": {"a": 8.998, "b": 8.678, "c": 6.55, "beta": 113.43}, "sites": [["Cs", "2a", 0, 0, 0], ["Mn", "2b", 0, 0.6671, 0.5], ["H", "2b", 0, 0.2516, 0.5], ["P", "2a", 0, 0.5675, 0], ["P", "4c", 0.177, 0.3836, 0.3931], ["O", "4c", 0.0532, 0.2563, 0.359], ["O", "4c", 0.0653, 0.6553, 0.8584], ["O", "4c", 0.1414, 0.4526, 0.1493], ["O", "4c", 0.1492, 0.8314, 0.5204], ["O", "4c", 0.1634, 0.5139, 0.5408]], "relaxed_in": "r²SCAN+U (U = 1.7 eV on Mn)", "starting_structure": "a measured one from the Crystallography Open Database", "slab": {"atoms": 160, "thickness_A": 20.6, "surface_cell": {"a": 8.68, "b": 13.1, "gamma": 90.0}}}, "ground_state": {"method": "r²SCAN+U", "program": "dft", "energy_above_hull_meV_per_atom": 0, "magnetic_order": "antiferromagnetic"}, "notes_on_the_results": {"notes": ["In HSE06 the crystal and the slab may have their open shells in different states, so its band edges are less sure.", "In the slab's middle, the orbitals that have a U started from the crystal's own filling. Near its faces they went on from a thinner slab's, which had started from that too. The free atoms were slightly shaken. Some or all of the outer Mn ions ended in another filling than the crystal's. The outer ions' other fillings weren't searched, and one may lie lower."]}, "run_times": {"this_property": ["The learned potential PET-OMat, first guess at the structure, which DFT may not use (32 atoms): 13 s on 4 vCPUs (AMD EPYC).", "The learned potential PET-OMat, screening and relaxations of candidate slabs, 5 runs: from 3.1 min (at most 96 atoms, 1 face) to 11 min (at most 96 atoms, 9 faces) on 16 vCPUs, summing to 32 min.", "r²SCAN+U single point, 18 runs (spin-polarised): from 14 s (32 atoms, 36 k-points) to 12 min (96 atoms, 45 k-points, cell with vacuum) on 16 vCPUs, summing to 67 min.", "r²SCAN+U single point (160 atoms, 35 k-points, spin-polarised, cell with vacuum): 14 min on 32 vCPUs (AMD EPYC).", "r²SCAN+U relaxation in a fixed cell, 8 runs (spin-polarised): from 57 s (32 atoms, 36 k-points, 8 steps) to 12 min (96 atoms, 18 k-points, cell with vacuum, 9 steps) on 16 vCPUs (AMD EPYC), summing to 34 min.", "r²SCAN+U single point with band energies, 3 runs (spin-polarised): from 13 s (32 atoms, 18 k-points, bands at 1 k-point) to 12 min (96 atoms, 45 k-points, bands at 17 k-points, cell with vacuum) on 16 vCPUs (AMD EPYC), summing to 21 min.", "HSE06 single point with band energies (32 atoms, 18 k-points, bands at 2 k-points, spin-polarised): 55 s on 16 vCPUs (AMD EPYC).", "HSE06 single point, unfinished (64 atoms, 8 k-points, spin-polarised, cell with vacuum): 13 h on 16 vCPUs (Intel Xeon).", "HSE06 single point (96 atoms, 2 k-points, spin-polarised, cell with vacuum): 30 min on 32 vCPUs (AMD EPYC).", "Together these used 265 vCPU-hours.", "These runs were for 4 cuts of its faces together."]}}